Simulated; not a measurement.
{"formula": "Y2Hf2O5Se2", "space_group": "I4/mmm", "property": "point defect", "of": {"defect": "Hf on Y's site"}, "method": {"name": "r²SCAN supercell at one k-point, searched from several starting structures in PBEsol, relaxed in VASP, given its energies by single points in our DFT code, corrected for its size, and set against HSE06's band edges", "program": "VASP 6.6.1 for the supercells' structures, with our DFT code for their energies, our DFT code for the band edges and the permittivity, and pydefect 0.10.1 for the correction", "known_error": "This sort of defect wasn't checked systematically, but donors' levels deeper than 0.1 eV were 0.4 eV from measured ones on average, and anion vacancies' 0.6 eV; formation energies were 0.5 eV off for Schottky and Frenkel pairs, nearly all in halides, and a like calculation of neutral oxygen vacancies was 0.8 eV off. All those tests but the oxygen vacancies' had VASP's energies for the supercells, and not our DFT code's. The cells weren't relaxed again in our DFT code, which would usually change the energies only slightly. A capture's relaxation and emission peak are more sensitive to that."}, "notes": ["Charges from +1 to −1 were calculated, in a supercell of 99 atoms whose images lie 11.8 Å apart. There, at one mean-value k-point, away from Γ, VASP relaxed eleven defect structures with PBEsol, and then, with r²SCAN, the best at each charge that the defect held. A relaxation stops, often at its first step in the second functional, once it is predicted to gain under 4 meV more in the first or 8 meV in the second, and that gain is counted. One that runs out of steps may have up to 50 meV left. The size correction (after Kumagai and Oba) uses a static permittivity of 13.2 to 16.7 by axis.", "Where Hf has a partly filled d or f shell, its levels are less sure, since r²SCAN misplaces such a shell.", "The remaining notes are on the crystal's structure and ground state.", "The gap in r²SCAN is typically 20 to 30% too narrow, by our tests.", "With spin–orbit coupling a gap in r²SCAN is usually too narrow, so it needn't be nearer the real one than the gap without."], "caution": "Some of these results are doubtful; see the notes after them.", "values": {"host_band_gap_eV": 3.1, "stable_charges": [1, 0], "further_charges_may_be_stable": true, "transition_levels": [{"charges": "+1/0", "above_valence_band_eV": 2.55, "below_conduction_band_eV": 0.55, "kind": "electron localised at the defect"}], "formation_energy_with_fermi_level_at_valence_band_top_eV": {"+1": -0.58, "0": 1.98, "-1": 5.14}, "formation_energy_with_fermi_level_in_mid_gap_eV": 0.97, "growth_for_these_energies": {"favours_the_defect": "most", "chemical_potentials_from_elements_at_0_K_eV": {"Hf": -0.28, "Y": -1.74}, "in_equilibrium_with": ["the phases into which the crystal would decompose, in its place", "solid HfO₂ from the Materials Project", "solid Y₂Se₃ from the Materials Project", "solid Y₂O₂Se from the Materials Project", "solid Y₃Se₄ (structure by analogy)"]}, "opposite_growth": {"chemical_potentials_from_elements_at_0_K_eV": {"Hf": -5.29, "Y": -5.5}, "in_equilibrium_with": ["the phases into which the crystal would decompose, in its place", "elemental Se", "solid HfO₂ from the Materials Project", "solid Y₂Se₃ from the Materials Project", "solid Y₂O₂Se from the Materials Project"], "adds_to_formation_energy_eV": 1.25}, "unpaired_electrons": {"+1": 0, "0": 1}, "capture_of_a_carrier": {"charge_before": 0, "captures": "hole", "zero_phonon_line_eV": 2.55, "relaxation_energy_eV": 0.55, "mean_phonon_energy_meV": 50, "huang_rhys_factor": 11.0, "classical_barrier_to_nonradiative_capture_eV": 1.83, "emission_peak_if_radiative_eV": 2.01, "emission_width_at_300_K_eV": 0.45}}, "structure": {"cell": {"a": 3.944, "c": 24.362}, "sites": [["Y", "4e", 0, 0, 0.3343], ["Hf", "4e", 0, 0, 0.0796], ["O", "2a", 0, 0, 0], ["O", "8g", 0, 0.5, 0.1031], ["Se", "4e", 0, 0, 0.2065]], "relaxed_in": "r²SCAN", "starting_structure": "a calculated one, made by putting other elements into a structure from the Materials Project or the Crystallography Open Database and relaxing it with the learned potential PET-OMat"}, "ground_state": {"method": "r²SCAN", "program": "our DFT code", "energy_above_hull_meV_per_atom": 35, "magnetic_order": "none"}, "notes_on_the_results": {"notes": ["Aligned by the mean electrostatic potential, HSE06's valence-band top lies 0.28 eV below r²SCAN's, and its conduction-band bottom 0.23 eV above r²SCAN's, whose gap is 2.60 eV with the supercell's settings. These values leave out spin–orbit coupling, which narrows the ground state's gap by 0.14 eV. Unless it is said below, a deep level stays put while those edges move, so its depth changes by that edge's shift.", "The formation energies and levels are from single points in our DFT code with r²SCAN, at the same k-point, on the structures that VASP relaxed: the perfect cell's and the defect's at charges of +1, 0 and −1, and also as the trapped electron distorts it. The elements' energies are our DFT code's too, as the chemical potentials are. The structures, the spins, the orbitals that decide which states count and the relaxation that follows a capture are VASP's. So are r²SCAN's own gap and band edges above.", "At the level (+1/0) the electron is localised on a single Hf (one with 4 O and 5 Se neighbours). Its energy is taken from the orbital that it fills, in the distorted cell with that orbital empty, since r²SCAN would spread it out, and moves with the conduction-band bottom from r²SCAN to HSE06. It isn't known whether the defect can turn negative, since no starting structure put a second electron into the first one's distortion.", "At a charge of +1, it has 4 O at 2.28 Å and 5 Se at 2.90 to 3.25 Å, where Y had 4 O at 2.49 Å and 5 Se at 2.96 to 3.12 Å. At a charge of 0 the defect has the localised electron. 83% of its orbital is on one Hf. The Hf's 4 bonds to O, of 2.28 Å, lengthen by 0.02 Å, and its 5 bonds to Se, of 2.90 to 3.25 Å, lengthen by between 0.05 and 0.37 Å.", "At a charge of −1 it or the atoms near it can rearrange, but the best such structure that was found misses being stable by 0.07 eV where it comes nearest: it has 3 O at 2.21 to 2.56 Å and 5 Se at 2.73 to 3.03 Å, where Y had 4 O at 2.49 Å and 5 Se at 2.96 to 3.12 Å (of which 1 O is now 3.38 Å away), and lies 0.4 Å off the site.", "These energies put the crystal 35 meV per atom above its competing phases of other formulas, so it is taken as level with them, which narrows the chemical potentials' range or fixes them.", "At a charge of 0 the defect can capture a hole from the valence-band top, which frees 2.55 eV. The atoms then move, by 3.4 amu^½ Å in mass-weighted distance, and give 0.55 eV to phonons, so the emission peaks at 2.01 eV. Of that relaxation, 0.21 eV is the correction for the cell's size, mostly for the ions' polarisation beyond it. The motion and its forces are only those within the cell. By the forces that set off that motion, the phonons' mean energy is 50 meV, and so the Huang–Rhys factor is 11. That makes the band 0.39 eV wide at half its height in the cold, and 0.45 eV at 300 K. The two states' parabolas cross 1.8 eV up, which is the classical barrier to capture without light. Any error in HSE06's gap passes into these energies. Stiff modes rule the phonons' mean energy, so the Huang–Rhys factor is a lower bound. This isn't the light of a transition within Hf's own d or f shells, which wasn't calculated. In our tests in GaN, this method's emission peaks were 0.15 to 0.9 eV too low.", "O₂ is taken as no richer than at 1000 K and 1 bar, and all else is at 0 K. With the Fermi level less than 0.58 eV above the valence-band top its energy is below zero, so it would form until it had pushed the Fermi level back.", "Only the nearest neighbours are listed, so longer bonds may be left out. HSE06 often makes so wide a gap too narrow, by a few tenths of an eV or, in the widest, by over 2 eV, so levels may lie further from one edge or both than is given, and one just inside the true gap may be missed. The edges' error also passes into the formation energies of charged states, and of those with a shallow or localised carrier."]}, "run_times": {"this_property": ["Our DFT code, HSE06 single point (11 atoms, 49 k-points): 27 s on 16 vCPUs (AMD EPYC).", "Our DFT code, r²SCAN single point with band energies (11 atoms, 144 k-points, bands at 4 k-points): 10 s on 4 vCPUs (AMD EPYC).", "Our DFT code, r²SCAN DFPT Γ-point phonons, permittivity and Born charges with their ground state (11 atoms, 100 k-points, further k-points of its own for the field's response): 35 s on 16 vCPUs (AMD EPYC).", "pydefect, finite-size charge corrections, 15 runs: 2 to 5 s each on 4 vCPUs, summing to 40 s.", "Our DFT code, r²SCAN single point, 5 runs (99 atoms, 1 k-point): from 55 s to 2.7 min (spin-polarised) on 4 vCPUs (Intel Xeon), summing to 7.0 min.", "Our DFT code, r²SCAN single point with band energies (11 atoms, 144 k-points, bands at 19 k-points): 13 s on 4 vCPUs (Intel Xeon).", "Its runs, timed or not, include those on the perfect crystal, and any on an element, but not those behind its hull of competing phases."]}}